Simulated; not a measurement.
{"formula": "BaTi5O11", "space_group": "P2_1/c", "property": "the electronic and static permittivities, Born charges and optical vibrations at Γ", "method": {"name": "the dielectric response, starting from the crystal as relaxed in RPBE", "program": "our DFT code", "run_in": "RPBE", "as_run": ["Our DFT code calculated the response to a field and the vibrations at Γ by perturbation theory in RPBE, for the relaxed crystal."], "by_quantity": ["birefringence: RPBE, of the electrons alone, at long wavelengths; in size", "refractive index: RPBE, of the electrons alone, at long wavelengths"], "in_general": "Perturbation theory gives the electronic permittivity and, except in most magnets, the Born charges. Where it can't take the ground state's functional, another stands in. Harmonic vibrations give the ions' part. Against measurements, r²SCAN's electronic permittivity was typically 5% off (HSE06's 2%), at worst 31% high or 66% low, and the top frequency 3%. Across 120 crystals, r²SCAN's static permittivity was typically 4% off below 20, and 21% above. Our DFT code gives the electrons' response and force constants. A repeat uses VASP. Our own scripts take slopes where runs give only forces or Berry phases, impose symmetry and sum rules, find the modes, and apply Gonze and Lee's formulas."}, "notes": ["Our DFT code calculated the response to a field and the vibrations at Γ by perturbation theory in RPBE, for the relaxed crystal."], "structure": {"cell": {"a": 7.707, "b": 14.394, "c": 10.139, "beta": 130.27}, "sites": [["Ba", "4e", 0.0448, 0.0821, 0.2476], ["Ti", "4e", 0.015, 0.6556, 0.652], ["Ti", "4e", 0.2313, 0.1789, 0.6851], ["Ti", "4e", 0.3077, 0.6574, 0.0574], ["Ti", "4e", 0.4751, 0.5148, 0.7222], ["Ti", "4e", 0.4991, 0.1785, 0.0736], ["O", "4e", 0.0239, 0.6054, 0.8446], ["O", "4e", 0.0009, 0.7491, 0.0065], ["O", "4e", 0.2146, 0.5722, 0.6749], ["O", "4e", 0.2382, 0.2378, 0.8687], ["O", "4e", 0.2421, 0.0858, 0.0188], ["O", "4e", 0.273, 0.7415, 0.8816], ["O", "4e", 0.2836, 0.0836, 0.5893], ["O", "4e", 0.3056, 0.5912, 0.2322], ["O", "4e", 0.4786, 0.2401, 0.2398], ["O", "4e", 0.506, 0.0968, 0.9157], ["O", "4e", 0.51, 0.5737, 0.1096]], "relaxed_in": "RPBE", "starting_structure": "a measured one from the Crystallography Open Database"}, "values": {"electronic_permittivity": 5.66, "static_permittivity": 75.6, "refractive_index": 2.379, "birefringence": 0.052, "lowest_optical_vibration_at_Γ_in_cm⁻¹": 42, "highest_vibration_at_Γ_without_the_longitudinal_shift_in_cm⁻¹": 813, "highest_vibration_at_Γ_with_the_longitudinal_shift_in_cm⁻¹": 825}, "notes_on_the_results": {"notes": ["Electronic permittivity ε∞, with the ions held: 5.59 along b, and from 5.57 to 5.82 in the plane of a and c, with a mean of 5.66. Well below the gap and above the vibrations, the mean gives a refractive index of 2.379, and the birefringence is 0.052.", "Born charges in e, as means over directions, with their range over an element's sites: Ba +3.01, Ti +4.97 to +6.00, O −3.00 to −2.41.", "Static permittivity, with the ions free and the cell held: 85.1 along b, and from 63.5 to 78.2 in the plane of a and c, with a mean of 75.6. Of the 69.9 that the ions add to the mean, 11.1 comes from the vibration at 45 cm⁻¹ (kinetic energy 79% Ti and 19% Ba) and 7.27 from that at 80 cm⁻¹ (56% Ti and 35% Ba). The polar vibrations' mean frequency, weighted by what each adds and taken over inverse squares, is 84 cm⁻¹.", "Optical vibrations at Γ, without the longitudinal shift, run from 42 to 813 cm⁻¹, and number 201. The lowest one's kinetic energy is 46% Ti, 38% Ba and 16% O, and the highest one's 79% O and 21% Ti. With the field that a long polar wave brings, the highest frequency in any direction is 825 cm⁻¹."]}, "run_times": {"this_calculation": ["Our DFT code, RPBE DFPT Γ-point phonons, permittivity and Born charges with their ground state (68 atoms, 18 k-points, further k-points of its own for the field's response): 8.3 min on 16 vCPUs (AMD EPYC).", "Our DFT code, RPBE DFPT Γ-point phonons with their ground state (68 atoms, 72 k-points): 41 min on 16 vCPUs (AMD EPYC).", "Together these used 13 vCPU-hours."]}}